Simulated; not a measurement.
{"formula": "ZnGe2F6", "space_group": "C2/c", "property": "spin–orbit splittings at the band edges", "method": {"name": "r²SCAN with spin–orbit coupling", "program": "dft", "known_error": "In our tests on 11 semiconductors with no atom heavier than tellurium, r²SCAN's split-off energies were typically 5% under the measured ones (in Carrier and Wei, arXiv:cond-mat/0403409), while its gaps are usually too narrow, and its spin splittings have had only one test against measurement (Sakano et al., arXiv:1205.3005)."}, "notes": ["The bands, and so the gap, were made self-consistent with spin–orbit coupling, with no atom moved.", "The crystal has an inversion, which with time reversal keeps every level twofold, so no band's spins are split.", "Coordinates of k are in the reciprocal axes of the conventional cell.", "The remaining notes are on the crystal's structure and ground state.", "The gap of a halide in r²SCAN+rVV10 is typically 25 to 35% too narrow, by our tests."], "caution": "The crystal's structure or ground state is in some doubt; see the notes after the results.", "values": {"r²SCAN_gap_without_the_coupling_eV": 4.66, "r²SCAN_gap_with_the_coupling_eV": 4.66, "valence_top_at": "zone-boundary point k = (0, 1, 0)", "conduction_bottom_at": "zone-boundary point k = (0, 1, 0)", "valence_spin_splitting_meV": 0, "valence_spin_splitting_coefficient_α_eV_Å": 0, "conduction_spin_splitting_meV": 0, "conduction_spin_splitting_coefficient_α_eV_Å": 0}, "structure": {"cell": {"a": 10.577, "b": 12.151, "c": 5.927, "beta": 126.97}, "sites": [["Zn", "4e", 0, 0.054, 0.25], ["Ge", "8f", 0.1818, 0.3806, 0.1847], ["F", "8f", 0.1039, 0.0698, 0.6863], ["F", "8f", 0.1856, 0.1489, 0.4117], ["F", "8f", 0.1494, 0.5157, 0.2664]], "relaxed_in": "r²SCAN+rVV10", "starting_structure": "a calculated one from the Alexandria database"}, "ground_state": {"method": "r²SCAN+rVV10", "program": "dft", "energy_above_hull_meV_per_atom": 120, "magnetic_order": "none"}, "notes_on_the_results": {"notes": ["Without the coupling, neither edge is a threefold level that lies clear of the other bands, so no split-off energy is given.", "The remaining notes are on the crystal's structure and ground state.", "The crystal's relaxation moved far from the starting structure."]}, "run_times": {"this_property": ["r²SCAN single point (18 atoms, 36 k-points): 10 s on 4 vCPUs (AMD EPYC).", "r²SCAN single point (18 atoms, 135 k-points): 11 s on 16 vCPUs (AMD EPYC).", "r²SCAN single point with band energies, 3 runs (18 atoms, 36 k-points): from 7 s (bands at 36 k-points) to 13 s (bands at 89 k-points) on 16 vCPUs (AMD EPYC), summing to 28 s.", "r²SCAN+SOC single point with band energies (18 atoms, 36 k-points, with a search for the band edges over many further k-points): 15 s on 16 vCPUs (AMD EPYC).", "Together these used 15 vCPU-minutes."]}}